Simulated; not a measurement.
{"formula": "MgNi4Au", "space_group": "F-43m", "property": "electric field gradients and quadrupole couplings", "method": {"name": "r²SCAN", "program": "our DFT code", "known_error": "In our tests on 74 crystals, none a known magnet or with a U, 83 quadrupole couplings lay typically 10% from the measured ones, but small ones can be far off, and in four salts with nearly degenerate d orbitals Fe's Mössbauer splittings were mostly 1.6 to 3 times too large."}, "notes": ["The gradients are for atoms at rest. Vzz is the tensor's principal value of largest size. A coupling is the size of eQVzz/h, for the isotope's tabulated quadrupole moment Q (Stone, IAEA, INDC(NDS)-0833, 2021).", "Spin–orbit coupling is left out, which can move the gradients at and beside Au. In our tests it moved some heavy elements' by next to nothing, and Bi's in Bi₂Se₃ by over half.", "The gradient at Ni is less sure than the known error says. In our repeats of gradients over 0.3 × 10²¹ V/m² that passed our other checks, our DFT code's and VASP's sizes differed by over a quarter at 17 of 48 sites of Ni and 12 of 44 of Ir, against 4% of all others.", "The gradients are those of the magnetic state, whose order, uneven filling of the orbitals or slight distortion can give a site a gradient or an asymmetry that the structure's symmetry forbids. Where it makes a site's atoms differ, the largest is given. An NQR line leaves out the hyperfine field of that order, which would split it."], "caution": "The crystal's structure or ground state is in some doubt; see the notes after the results.", "structure": {"cell": {"a": 6.725}, "sites": [["Mg", "4a", 0, 0, 0], ["Ni", "16e", 0.6249, 0.6249, 0.6249], ["Au", "4c", 0.25, 0.25, 0.25]], "relaxed_in": "r²SCAN", "starting_structure": "a calculated one from the Alexandria database"}, "values": {"sites": {"Mg": {"Vzz_1e21_V_per_m2": 0.0}, "Ni": {"Vzz_1e21_V_per_m2": 1.13, "asymmetry": 0.0, "Vzz_axis": "along ⟨111⟩", "isotope": "61Ni", "quadrupole_coupling_size_MHz": 4.43, "highest_NQR_line_MHz": 2.22}, "Au": {"Vzz_1e21_V_per_m2": 0.0}}}, "ground_state": {"method": "r²SCAN", "program": "our DFT code", "energy_above_hull_meV_per_atom": 124, "magnetic_order": "ferromagnetic"}, "notes_on_the_results": {"notes": ["Among the atoms of Ni, Vzz lies along 4 different directions.", "By Löwdin's projections, Ni's d orbitals hold 8.93 electrons, and dxy + dx²−y² − (dxz + dyz)/2 − dz² is +0.18, with z along the axis of Vzz. These counts move charge from anions to cations, so they compare only between sites with like neighbours, and to about 0.03 electron. A positive imbalance makes Vzz more positive, but uneven p orbitals, which aren't counted, often outweigh it.", "The remaining notes are on the crystal's structure and ground state.", "DFT often gives a metal weak moments that the real one lacks, so this one's may not be real."]}, "run_times": {"this_property": ["Our DFT code, r²SCAN single point with electric field gradients, 2 runs (6 atoms, spin-polarised): 3.0 min (14×14×14 k-mesh) and 6.7 min (17×17×17 k-mesh) on 4 vCPUs (Intel Xeon).", "Our DFT code, r²SCAN single point (6 atoms, 12×12×12 k-mesh, spin-polarised): 96 s on 4 vCPUs (Intel Xeon).", "Together these used 45 vCPU-minutes."]}}